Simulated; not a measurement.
{"material": "amorphous Ga₀.₉Si₀.₁O₁.₅₅ on 4H-SiC", "family": "amorphous insulators on GaN and silicon carbide", "design": {"channel": "4H-SiC", "host": "Ga", "guest": "Si", "share": 0.1, "nitrogen": 0}, "what": "one periodic stack of amorphous Ga₀.₉Si₀.₁O₁.₅₅ and 4H-SiC(0001), with two interfaces", "formula": "Ga40C120H24O80Si124", "method": "Quenched from the melt with the learned potential PET-MAD, and partly relaxed in r²SCAN with the channel's inner planes held. The barriers use this stack's line-up, HSE06 edges for the channel, and dielectric-dependent PBE0 edges for the vibrating glass. The channel is two mirrored halves, whose backs are capped with hydrogen and face each other across a gap.", "check_against_measurements": {"summary": "Barriers for holes were compared with 18 photoemission values from three groups, mostly of simple oxides on GaN. A change of insulator within one group's values was 0.63 eV off, against 1.03 eV for predicting no change, but among the metal oxides alone it was hardly better than predicting no change. Barriers for electrons failed the same check (1.6 eV off, no better than no change), and oxynitrides, the interface's own dipole and the other properties are unchecked.", "properties": {"barrier for holes": {"bar": "missed, with an error in a change of 0.63 eV, where 0.5 was allowed and predicting no change gives 1.03", "least_change_taken_as_resolved": "0.65 eV"}}, "failed": {"barrier for electrons": "an error in a change of 1.63 eV, against a bar of 0.50 and 1.60 for predicting no change"}}, "known_limit": "Against 12 measured cases on GaN and SiC, ten of this method's conduction edges were within about 0.8 eV, as often high as low. MgO's was about 3 eV too low, and that of an oxide of Al and Ti 1.5 eV too high. So a change in the barrier for electrons between insulators was no better than predicting none.", "caveats": ["By our own rule, a cell is partly crystallised if its cations' strongest Bragg peak is over half a perfect crystal's. Glassy ones have 0.15 to 0.4 of it, and some lie between.", "The hybrid's gaps of these glasses can miss those of real films by about 2 eV either way. Silica's is 9.9 eV against a measured 8.9 (Afanas'ev and Stesmans, 2000), and MgO's barriers on GaN are 2.3 eV for holes and 0.1 for electrons, against a measured 1.2 and 2.8 (Supardan and colleagues, 2019)."], "quench_ps": 14.1, "partly_crystallised": false, "strongest_bragg_peak_of_the_cations": 0.212, "barriers_ev": {"electrons": -0.657, "holes": 2.684}, "r2scan_gap_at_one_k_point_ev": 1.912, "largest_force_left_ev_angstrom": 0.039, "structure_from_learned_potential": {"lattice_angstrom": [[9.228, 5.328, 0.0], [-9.228, 5.328, 0.0], [0.0, 0.0, 45.314]], "sites_fractional": [["Si", 0.0012, 0.5041, 0.6043], ["Si", 0.1652, 0.8318, 0.6052], ["Si", 0.9994, 0.9996, 0.604], ["Si", 0.167, 0.3358, 0.605], ["Si", 0.339, 0.6731, 0.6052], ["Si", 0.3269, 0.1634, 0.6068], ["Si", 0.5013, 0.5006, 0.6047], ["Si", 0.6659, 0.8344, 0.604], ["Si", 0.5001, 0.0048, 0.6046], ["Si", 0.6656, 0.336, 0.6051], ["Si", 0.8327, 0.6694, 0.6039], ["Si", 0.8346, 0.1682, 0.6041], ["C", 0.1695, 0.6682, 0.5912], ["C", 0.3311, 0.0002, 0.5914], ["C", 0.1651, 0.1682, 0.5913], ["C", 0.3346, 0.5029, 0.5918], ["C", 0.5021, 0.8386, 0.5906], ["C", 0.4965, 0.331, 0.5919], ["C", 0.6658, 0.6677, 0.5901], ["C", 0.8331, 0.0003, 0.5908], ["C", 0.6671, 0.1703, 0.5912], ["C", 0.8322, 0.5017, 0.591], ["C", 0.0004, 0.8337, 0.5905], ["C", 0.0015, 0.3364, 0.5908], ["Si", 0.1675, 0.6671, 0.5494], ["Si", 0.3327, 0.0001, 0.5496], ["Si", 0.1666, 0.167, 0.5495], ["Si", 0.3334, 0.5006, 0.5496], ["Si", 0.5002, 0.8343, 0.5491], ["Si", 0.4991, 0.3324, 0.5497], ["Si", 0.6664, 0.6667, 0.549], ["Si", 0.8331, 0.9998, 0.5491], ["Si", 0.6665, 0.1674, 0.5494], ["Si", 0.8328, 0.5, 0.5492], ["Si", 0.0002, 0.8333, 0.5491], ["Si", 0.0005, 0.334, 0.5492], ["C", 0.1667, 0.5, 0.5354], ["C", 0.3333, 0.8333, 0.5354], ["C", 0.1667, 1.0, 0.5354], ["C", 0.3333, 0.3333, 0.5354], ["C", 0.5, 0.6667, 0.5354], ["C", 0.5, 0.1667, 0.5354], ["C", 0.6667, 0.5, 0.5354], ["C", 0.8333, 0.8333, 0.5354], ["C", 0.6667, 1.0, 0.5354], ["C", 0.8333, 0.3333, 0.5354], ["C", 0.0, 0.6667, 0.5354], ["C", 0.0, 0.1667, 0.5354], ["Si", 0.1667, 0.5, 0.4936], ["Si", 0.3333, 0.8333, 0.4936], ["Si", 0.1667, 1.0, 0.4936], ["Si", 0.3333, 0.3333, 0.4936], ["Si", 0.5, 0.6667, 0.4936], ["Si", 0.5, 0.1667, 0.4936], ["Si", 0.6667, 0.5, 0.4936], ["Si", 0.8333, 0.8333, 0.4936], ["Si", 0.6667, 1.0, 0.4936], ["Si", 0.8333, 0.3333, 0.4936], ["Si", 0.0, 0.6667, 0.4936], ["Si", 0.0, 0.1667, 0.4936], ["C", 0.1667, 0.6667, 0.4797], ["C", 0.3333, 0.0, 0.4797], ["C", 0.1667, 0.1667, 0.4797], ["C", 0.3333, 0.5, 0.4797], ["C", 0.5, 0.8333, 0.4797], ["C", 0.5, 0.3333, 0.4797], ["C", 0.6667, 0.6667, 0.4797], ["C", 0.8333, 0.0, 0.4797], ["C", 0.6667, 0.1667, 0.4797], ["C", 0.8333, 0.5, 0.4797], ["C", 0.0, 0.8333, 0.4797], ["C", 0.0, 0.3333, 0.4797], ["Si", 0.1667, 0.6667, 0.4381], ["Si", 0.3333, 0.0, 0.4381], ["Si", 0.1667, 0.1667, 0.4381], ["Si", 0.3333, 0.5, 0.4381], ["Si", 0.5, 0.8333, 0.4381], ["Si", 0.5, 0.3333, 0.4381], ["Si", 0.6667, 0.6667, 0.4381], ["Si", 0.8333, 0.0, 0.4381], ["Si", 0.6667, 0.1667, 0.4381], ["Si", 0.8333, 0.5, 0.4381], ["Si", 0.0, 0.8333, 0.4381], ["Si", 0.0, 0.3333, 0.4381], ["C", 1.0, 0.5, 0.4243], ["C", 0.1667, 0.8333, 0.4243], ["C", 0.0, 0.0, 0.4243], ["C", 0.1667, 0.3333, 0.4243], ["C", 0.3333, 0.6667, 0.4243], ["C", 0.3333, 0.1667, 0.4243], ["C", 0.5, 0.5, 0.4243], ["C", 0.6667, 0.8333, 0.4243], ["C", 0.5, 1.0, 0.4243], ["C", 0.6667, 0.3333, 0.4243], ["C", 0.8333, 0.6667, 0.4243], ["C", 0.8333, 0.1667, 0.4243], ["Si", 1.0, 0.5, 0.3825], ["Si", 0.1667, 0.8333, 0.3825], ["Si", 0.0, 0.0, 0.3825], ["Si", 0.1667, 0.3333, 0.3825], ["Si", 0.3333, 0.6667, 0.3825], ["Si", 0.3333, 0.1667, 0.3825], ["Si", 0.5, 0.5, 0.3825], ["Si", 0.6667, 0.8333, 0.3825], ["Si", 0.5, 1.0, 0.3825], ["Si", 0.6667, 0.3333, 0.3825], ["Si", 0.8333, 0.6667, 0.3825], ["Si", 0.8333, 0.1667, 0.3825], ["C", 0.1667, 0.6667, 0.3686], ["C", 0.3333, 0.0, 0.3686], ["C", 0.1667, 0.1667, 0.3686], ["C", 0.3333, 0.5, 0.3686], ["C", 0.5, 0.8333, 0.3686], ["C", 0.5, 0.3333, 0.3686], ["C", 0.6667, 0.6667, 0.3686], ["C", 0.8333, 0.0, 0.3686], ["C", 0.6667, 0.1667, 0.3686], ["C", 0.8333, 0.5, 0.3686], ["C", 0.0, 0.8333, 0.3686], ["C", 0.0, 0.3333, 0.3686], ["H", 0.1667, 0.6667, 0.345], ["H", 0.3333, 0.0, 0.345], ["H", 0.1667, 0.1667, 0.345], ["H", 0.3333, 0.5, 0.345], ["H", 0.5, 0.8333, 0.345], ["H", 0.5, 0.3333, 0.345], ["H", 0.6667, 0.6667, 0.345], ["H", 0.8333, 0.0, 0.345], ["H", 0.6667, 0.1667, 0.345], ["H", 0.8333, 0.5, 0.345], ["H", 0.0, 0.8333, 0.345], ["H", 0.0, 0.3333, 0.345], ["Si", 0.0, 0.5038, 0.0011], ["Si", 0.1666, 0.8337, 0.0002], ["Si", 0.9958, 0.9998, 0.9993], ["Si", 0.1631, 0.3351, 0.0007], ["Si", 0.3277, 0.6682, 0.9996], ["Si", 0.3379, 0.1697, 0.9972], ["Si", 0.4931, 0.4962, 0.9981], ["Si", 0.6621, 0.8334, 0.0001], ["Si", 0.5051, 0.0035, 0.9981], ["Si", 0.6683, 0.3371, 0.001], ["Si", 0.831, 0.6662, 0.9991], ["Si", 0.8337, 0.1707, 0.0014], ["C", 0.1655, 0.6687, 0.0154], ["C", 0.3354, 0.0024, 0.012], ["C", 0.1665, 0.1666, 0.0119], ["C", 0.3309, 0.5017, 0.0131], ["C", 0.4965, 0.8336, 0.0132], ["C", 0.4988, 0.3346, 0.0136], ["C", 0.6623, 0.6644, 0.0128], ["C", 0.8319, 0.0013, 0.0141], ["C", 0.6672, 0.1687, 0.0143], ["C", 0.8341, 0.5034, 0.0142], ["C", 0.9988, 0.8352, 0.013], ["C", 0.9992, 0.336, 0.0147], ["Si", 0.1667, 0.6672, 0.0561], ["Si", 0.3342, 0.0008, 0.0546], ["Si", 0.1669, 0.1662, 0.0548], ["Si", 0.3334, 0.5006, 0.0552], ["Si", 0.499, 0.8334, 0.0551], ["Si", 0.4995, 0.3335, 0.0551], ["Si", 0.6655, 0.6656, 0.0549], ["Si", 0.8332, 0.0, 0.0556], ["Si", 0.6664, 0.1666, 0.0556], ["Si", 0.8335, 0.501, 0.0557], ["Si", 0.9997, 0.8338, 0.0552], ["Si", 0.9999, 0.3339, 0.056], ["C", 0.1667, 0.5, 0.0693], ["C", 0.3333, 0.8333, 0.0693], ["C", 0.1667, 1.0, 0.0693], ["C", 0.3333, 0.3333, 0.0693], ["C", 0.5, 0.6667, 0.0693], ["C", 0.5, 0.1667, 0.0693], ["C", 0.6667, 0.5, 0.0693], ["C", 0.8333, 0.8333, 0.0693], ["C", 0.6667, 1.0, 0.0693], ["C", 0.8333, 0.3333, 0.0693], ["C", 0.0, 0.6667, 0.0693], ["C", 0.0, 0.1667, 0.0693], ["Si", 0.1667, 0.5, 0.1111], ["Si", 0.3333, 0.8333, 0.1111], ["Si", 0.1667, 1.0, 0.1111], ["Si", 0.3333, 0.3333, 0.1111], ["Si", 0.5, 0.6667, 0.1111], ["Si", 0.5, 0.1667, 0.1111], ["Si", 0.6667, 0.5, 0.1111], ["Si", 0.8333, 0.8333, 0.1111], ["Si", 0.6667, 1.0, 0.1111], ["Si", 0.8333, 0.3333, 0.1111], ["Si", 0.0, 0.6667, 0.1111], ["Si", 0.0, 0.1667, 0.1111], ["C", 0.1667, 0.6667, 0.125], ["C", 0.3333, 0.0, 0.125], ["C", 0.1667, 0.1667, 0.125], ["C", 0.3333, 0.5, 0.125], ["C", 0.5, 0.8333, 0.125], ["C", 0.5, 0.3333, 0.125], ["C", 0.6667, 0.6667, 0.125], ["C", 0.8333, 0.0, 0.125], ["C", 0.6667, 0.1667, 0.125], ["C", 0.8333, 0.5, 0.125], ["C", 0.0, 0.8333, 0.125], ["C", 0.0, 0.3333, 0.125], ["Si", 0.1667, 0.6667, 0.1667], ["Si", 0.3333, 0.0, 0.1667], ["Si", 0.1667, 0.1667, 0.1667], ["Si", 0.3333, 0.5, 0.1667], ["Si", 0.5, 0.8333, 0.1667], ["Si", 0.5, 0.3333, 0.1667], ["Si", 0.6667, 0.6667, 0.1667], ["Si", 0.8333, 0.0, 0.1667], ["Si", 0.6667, 0.1667, 0.1667], ["Si", 0.8333, 0.5, 0.1667], ["Si", 0.0, 0.8333, 0.1667], ["Si", 0.0, 0.3333, 0.1667], ["C", 1.0, 0.5, 0.1805], ["C", 0.1667, 0.8333, 0.1805], ["C", 0.0, 0.0, 0.1805], ["C", 0.1667, 0.3333, 0.1805], ["C", 0.3333, 0.6667, 0.1805], ["C", 0.3333, 0.1667, 0.1805], ["C", 0.5, 0.5, 0.1805], ["C", 0.6667, 0.8333, 0.1805], ["C", 0.5, 1.0, 0.1805], ["C", 0.6667, 0.3333, 0.1805], ["C", 0.8333, 0.6667, 0.1805], ["C", 0.8333, 0.1667, 0.1805], ["Si", 1.0, 0.5, 0.2223], ["Si", 0.1667, 0.8333, 0.2223], ["Si", 0.0, 0.0, 0.2223], ["Si", 0.1667, 0.3333, 0.2223], ["Si", 0.3333, 0.6667, 0.2223], ["Si", 0.3333, 0.1667, 0.2223], ["Si", 0.5, 0.5, 0.2223], ["Si", 0.6667, 0.8333, 0.2223], ["Si", 0.5, 1.0, 0.2223], ["Si", 0.6667, 0.3333, 0.2223], ["Si", 0.8333, 0.6667, 0.2223], ["Si", 0.8333, 0.1667, 0.2223], ["C", 0.1667, 0.6667, 0.2362], ["C", 0.3333, 0.0, 0.2362], ["C", 0.1667, 0.1667, 0.2362], ["C", 0.3333, 0.5, 0.2362], ["C", 0.5, 0.8333, 0.2362], ["C", 0.5, 0.3333, 0.2362], ["C", 0.6667, 0.6667, 0.2362], ["C", 0.8333, 0.0, 0.2362], ["C", 0.6667, 0.1667, 0.2362], ["C", 0.8333, 0.5, 0.2362], ["C", 0.0, 0.8333, 0.2362], ["C", 0.0, 0.3333, 0.2362], ["H", 0.1667, 0.6667, 0.2598], ["H", 0.3333, 0.0, 0.2598], ["H", 0.1667, 0.1667, 0.2598], ["H", 0.3333, 0.5, 0.2598], ["H", 0.5, 0.8333, 0.2598], ["H", 0.5, 0.3333, 0.2598], ["H", 0.6667, 0.6667, 0.2598], ["H", 0.8333, 0.0, 0.2598], ["H", 0.6667, 0.1667, 0.2598], ["H", 0.8333, 0.5, 0.2598], ["H", 0.0, 0.8333, 0.2598], ["H", 0.0, 0.3333, 0.2598], ["O", 0.0842, 0.7489, 0.7403], ["O", 0.9746, 0.9953, 0.9617], ["O", 0.9205, 0.4662, 0.7441], ["O", 0.1646, 0.8247, 0.6412], ["Ga", 0.8682, 0.2997, 0.7232], ["O", 0.1007, 0.6597, 0.8522], ["Ga", 0.9073, 0.3396, 0.6605], ["Ga", 0.0614, 0.7251, 0.676], ["O", 0.7162, 0.9203, 0.7421], ["O", 0.5283, 0.0135, 0.9626], ["O", 0.3656, 0.0951, 0.7472], ["O", 0.84, 0.1732, 0.6396], ["O", 0.9907, 0.9831, 0.8771], ["O", 0.1092, 0.619, 0.7976], ["Ga", 0.5256, 0.2971, 0.9412], ["O", 0.8126, 0.5611, 0.8832], ["Ga", 0.1459, 0.0575, 0.6677], ["Ga", 0.56, 0.9556, 0.7253], ["O", 0.4879, 0.7862, 0.6956], ["O", 0.6585, 0.6568, 0.6848], ["O", 0.5885, 0.3151, 0.8507], ["O", 0.7371, 0.9069, 0.8489], ["O", 0.6983, 0.75, 0.8015], ["Ga", 0.9932, 0.164, 0.9416], ["Ga", 0.032, 0.1965, 0.8154], ["O", 0.3243, 0.3218, 0.7482], ["O", 0.8706, 0.3836, 0.8288], ["Ga", 0.6852, 0.1138, 0.9384], ["Ga", 0.8554, 0.867, 0.8245], ["Ga", 0.8619, 0.8842, 0.7306], ["O", 0.8123, 0.7134, 0.7494], ["O", 0.8742, 0.5918, 0.6903], ["O", 0.9987, 0.5094, 0.6403], ["Ga", 0.5009, 0.6536, 0.6651], ["O", 0.0446, 0.3678, 0.6892], ["O", 0.6776, 0.344, 0.9655], ["Ga", 0.1108, 0.6082, 0.7577], ["O", 0.8949, 0.3796, 0.8868], ["O", 0.6638, 0.8263, 0.6404], ["Ga", 0.1849, 0.9418, 0.7328], ["Ga", 0.5211, 0.6811, 0.8223], ["O", 0.847, 0.1844, 0.9648], ["O", 0.1753, 0.3243, 0.792], ["O", 0.3436, 0.5429, 0.9082], ["O", 0.164, 0.812, 0.9642], ["O", 0.588, 0.1314, 0.802], ["O", 0.9084, 0.9365, 0.6926], ["O", 0.1483, 0.3324, 0.9642], ["Ga", 0.3506, 0.5111, 0.8701], ["O", 0.1774, 0.2182, 0.693], ["O", 0.6652, 0.8394, 0.9644], ["O", 0.288, 0.3202, 0.8598], ["O", 0.2607, 0.0709, 0.8589], ["Ga", 0.6551, 0.016, 0.8273], ["O", 0.0376, 0.0272, 0.8142], ["Ga", 0.4207, 0.0085, 0.7796], ["O", 0.7427, 0.7782, 0.9082], ["Ga", 0.67, 0.5899, 0.7778], ["Ga", 0.8402, 0.5753, 0.731], ["O", 0.322, 0.5911, 0.8364], ["O", 0.0592, 0.0128, 0.7444], ["O", 0.229, 0.547, 0.7442], ["Ga", 0.6864, 0.3515, 0.8878], ["O", 0.3075, 0.1507, 0.6425], ["O", 0.4881, 0.8425, 0.8189], ["O", 0.9622, 0.7737, 0.8286], ["Ga", 0.3104, 0.6399, 0.7116], ["O", 0.7629, 0.5111, 0.8014], ["Si", 0.8808, 0.2885, 0.8568], ["O", 0.3312, 0.5047, 0.6867], ["O", 0.4782, 0.0205, 0.6952], ["O", 0.4678, 0.473, 0.9618], ["O", 0.1564, 0.9255, 0.6918], ["O", 0.5107, 0.5058, 0.6408], ["O", 0.0118, 0.2563, 0.852], ["O", 0.4698, 0.5285, 0.7893], ["O", 0.1682, 0.3358, 0.6414], ["O", 0.134, 0.6626, 0.9157], ["O", 0.3534, 0.1813, 0.961], ["Ga", 0.8099, 0.8204, 0.6627], ["O", 0.8312, 0.6743, 0.9631], ["Ga", 0.9529, 0.5947, 0.8208], ["Si", 0.338, 0.3613, 0.7848], ["O", 0.6656, 0.343, 0.6421], ["Ga", 0.3977, 0.2488, 0.8432], ["Ga", 0.6703, 0.501, 0.6685], ["O", 0.7678, 0.2786, 0.6886], ["Ga", 0.1531, 0.1532, 0.8803], ["O", 0.6377, 0.4457, 0.7471], ["Ga", 0.3041, 0.4141, 0.9369], ["Ga", 0.0024, 0.59, 0.8871], ["Ga", 0.6602, 0.5986, 0.8905], ["Ga", 0.2667, 0.727, 0.8247], ["O", 0.1563, 0.2323, 0.9166], ["O", 0.8204, 0.0762, 0.916], ["O", 0.4995, 0.0149, 0.641], ["Ga", 0.8021, 0.8122, 0.947], ["O", 0.5544, 0.411, 0.9071], ["O", 0.9675, 0.2172, 0.7424], ["Si", 0.1539, 0.6649, 0.9504], ["O", 0.7213, 0.146, 0.8582], ["O", 0.3905, 0.261, 0.8025], ["O", 0.0152, 0.5214, 0.9651], ["Ga", 0.3845, 0.8597, 0.6681], ["Ga", 0.5754, 0.1869, 0.673], ["Ga", 0.7962, 0.0887, 0.7635], ["O", 0.22, 0.7139, 0.688], ["O", 0.829, 0.6741, 0.6403], ["Ga", 0.6793, 0.3216, 0.8147], ["O", 0.4233, 0.8763, 0.7544], ["O", 0.2982, 0.6603, 0.9633], ["Ga", 0.1446, 0.9422, 0.83], ["O", 0.5507, 0.597, 0.8585], ["O", 0.8328, 0.1002, 0.8024], ["O", 0.6923, 0.1523, 0.7417], ["O", 0.6088, 0.2032, 0.9154], ["O", 0.5328, 0.3219, 0.6918], ["Ga", 0.1303, 0.2055, 0.7354], ["Si", 0.1836, 0.3606, 0.6768], ["Ga", 0.4768, 0.2894, 0.7316], ["O", 0.9929, 0.9858, 0.6402], ["O", 0.2757, 0.9088, 0.8092], ["O", 0.3678, 0.6948, 0.6412], ["Ga", 0.8134, 0.9534, 0.8864]]}, "structure_after_r2scan": {"lattice_angstrom": [[9.228, 5.328, 0.0], [-9.228, 5.328, 0.0], [0.0, 0.0, 45.314]], "sites_fractional": [["Si", 0.0022, 0.5022, 0.6045], ["Si", 0.165, 0.8294, 0.6051], ["Si", 0.9998, 0.9973, 0.6041], ["Si", 0.1673, 0.3328, 0.6049], ["Si", 0.3399, 0.6705, 0.6053], ["Si", 0.3278, 0.1611, 0.6066], ["Si", 0.5016, 0.4974, 0.6044], ["Si", 0.6667, 0.832, 0.6043], ["Si", 0.5004, 0.0023, 0.6047], ["Si", 0.6664, 0.3333, 0.6049], ["Si", 0.8331, 0.6665, 0.6037], ["Si", 0.8348, 0.1659, 0.6043], ["C", 0.1701, 0.6663, 0.5914], ["C", 0.3316, 0.998, 0.5915], ["C", 0.1656, 0.166, 0.5913], ["C", 0.3347, 0.5003, 0.5919], ["C", 0.5027, 0.8365, 0.5909], ["C", 0.4974, 0.3287, 0.5918], ["C", 0.666, 0.6655, 0.5902], ["C", 0.8334, 0.9984, 0.5911], ["C", 0.6674, 0.1676, 0.5913], ["C", 0.8332, 0.4995, 0.591], ["C", 0.0004, 0.8318, 0.5905], ["C", 0.0018, 0.3344, 0.591], ["Si", 0.1676, 0.6666, 0.5494], ["Si", 0.3328, 0.9996, 0.5496], ["Si", 0.1665, 0.1664, 0.5495], ["Si", 0.3334, 0.5002, 0.5496], ["Si", 0.5004, 0.8341, 0.5492], ["Si", 0.4991, 0.3319, 0.5497], ["Si", 0.6665, 0.6665, 0.549], ["Si", 0.8332, 0.9995, 0.5492], ["Si", 0.6664, 0.1669, 0.5494], ["Si", 0.833, 0.4997, 0.5492], ["Si", 0.0002, 0.833, 0.5491], ["Si", 0.0005, 0.3337, 0.5493], ["C", 0.1667, 0.5, 0.5354], ["C", 0.3333, 0.8333, 0.5354], ["C", 0.1667, 1.0, 0.5354], ["C", 0.3333, 0.3333, 0.5354], ["C", 0.5, 0.6667, 0.5354], ["C", 0.5, 0.1667, 0.5354], ["C", 0.6667, 0.5, 0.5354], ["C", 0.8333, 0.8333, 0.5354], ["C", 0.6667, 1.0, 0.5354], ["C", 0.8333, 0.3333, 0.5354], ["C", 0.0, 0.6667, 0.5354], ["C", 0.0, 0.1667, 0.5354], ["Si", 0.1667, 0.5, 0.4936], ["Si", 0.3333, 0.8333, 0.4936], ["Si", 0.1667, 1.0, 0.4936], ["Si", 0.3333, 0.3333, 0.4936], ["Si", 0.5, 0.6667, 0.4936], ["Si", 0.5, 0.1667, 0.4936], ["Si", 0.6667, 0.5, 0.4936], ["Si", 0.8333, 0.8333, 0.4936], ["Si", 0.6667, 1.0, 0.4936], ["Si", 0.8333, 0.3333, 0.4936], ["Si", 0.0, 0.6667, 0.4936], ["Si", 0.0, 0.1667, 0.4936], ["C", 0.1667, 0.6667, 0.4797], ["C", 0.3333, 0.0, 0.4797], ["C", 0.1667, 0.1667, 0.4797], ["C", 0.3333, 0.5, 0.4797], ["C", 0.5, 0.8333, 0.4797], ["C", 0.5, 0.3333, 0.4797], ["C", 0.6667, 0.6667, 0.4797], ["C", 0.8333, 0.0, 0.4797], ["C", 0.6667, 0.1667, 0.4797], ["C", 0.8333, 0.5, 0.4797], ["C", 0.0, 0.8333, 0.4797], ["C", 0.0, 0.3333, 0.4797], ["Si", 0.1667, 0.6667, 0.4381], ["Si", 0.3333, 0.0, 0.4381], ["Si", 0.1667, 0.1667, 0.4381], ["Si", 0.3333, 0.5, 0.4381], ["Si", 0.5, 0.8333, 0.4381], ["Si", 0.5, 0.3333, 0.4381], ["Si", 0.6667, 0.6667, 0.4381], ["Si", 0.8333, 0.0, 0.4381], ["Si", 0.6667, 0.1667, 0.4381], ["Si", 0.8333, 0.5, 0.4381], ["Si", 0.0, 0.8333, 0.4381], ["Si", 0.0, 0.3333, 0.4381], ["C", 1.0, 0.5, 0.4243], ["C", 0.1667, 0.8333, 0.4243], ["C", 0.0, 0.0, 0.4243], ["C", 0.1667, 0.3333, 0.4243], ["C", 0.3333, 0.6667, 0.4243], ["C", 0.3333, 0.1667, 0.4243], ["C", 0.5, 0.5, 0.4243], ["C", 0.6667, 0.8333, 0.4243], ["C", 0.5, 1.0, 0.4243], ["C", 0.6667, 0.3333, 0.4243], ["C", 0.8333, 0.6667, 0.4243], ["C", 0.8333, 0.1667, 0.4243], ["Si", 1.0, 0.5, 0.3825], ["Si", 0.1667, 0.8333, 0.3825], ["Si", 0.0, 0.0, 0.3825], ["Si", 0.1667, 0.3333, 0.3825], ["Si", 0.3333, 0.6667, 0.3825], ["Si", 0.3333, 0.1667, 0.3825], ["Si", 0.5, 0.5, 0.3825], ["Si", 0.6667, 0.8333, 0.3825], ["Si", 0.5, 1.0, 0.3825], ["Si", 0.6667, 0.3333, 0.3825], ["Si", 0.8333, 0.6667, 0.3825], ["Si", 0.8333, 0.1667, 0.3825], ["C", 0.1667, 0.6667, 0.3686], ["C", 0.3333, 0.0, 0.3686], ["C", 0.1667, 0.1667, 0.3686], ["C", 0.3333, 0.5, 0.3686], ["C", 0.5, 0.8333, 0.3686], ["C", 0.5, 0.3333, 0.3686], ["C", 0.6667, 0.6667, 0.3686], ["C", 0.8333, 0.0, 0.3686], ["C", 0.6667, 0.1667, 0.3686], ["C", 0.8333, 0.5, 0.3686], ["C", 0.0, 0.8333, 0.3686], ["C", 0.0, 0.3333, 0.3686], ["H", 0.1667, 0.6667, 0.345], ["H", 0.3333, 0.0, 0.345], ["H", 0.1667, 0.1667, 0.345], ["H", 0.3333, 0.5, 0.345], ["H", 0.5, 0.8333, 0.345], ["H", 0.5, 0.3333, 0.345], ["H", 0.6667, 0.6667, 0.345], ["H", 0.8333, 0.0, 0.345], ["H", 0.6667, 0.1667, 0.345], ["H", 0.8333, 0.5, 0.345], ["H", 0.0, 0.8333, 0.345], ["H", 0.0, 0.3333, 0.345], ["Si", 0.9999, 0.5022, 0.0013], ["Si", 0.1667, 0.8321, 0.0003], ["Si", 0.9964, 0.9977, 0.9999], ["Si", 0.1635, 0.3338, 0.0008], ["Si", 0.3282, 0.6664, 0.9999], ["Si", 0.3387, 0.1689, 0.9975], ["Si", 0.494, 0.496, 0.9984], ["Si", 0.663, 0.8328, 0.0002], ["Si", 0.5048, 0.0016, 0.9985], ["Si", 0.6689, 0.3361, 0.0009], ["Si", 0.8313, 0.6645, 0.9997], ["Si", 0.8343, 0.1691, 0.0015], ["C", 0.1657, 0.6675, 0.0155], ["C", 0.3353, 0.0011, 0.012], ["C", 0.1671, 0.1657, 0.0119], ["C", 0.3309, 0.5003, 0.0132], ["C", 0.4971, 0.8323, 0.0132], ["C", 0.4997, 0.3339, 0.0136], ["C", 0.6629, 0.6642, 0.0129], ["C", 0.8323, 0.0002, 0.0142], ["C", 0.6675, 0.1675, 0.0142], ["C", 0.8342, 0.5017, 0.0143], ["C", 0.9995, 0.8336, 0.0132], ["C", 0.9995, 0.3347, 0.0145], ["Si", 0.1666, 0.6669, 0.0561], ["Si", 0.3341, 0.0005, 0.0547], ["Si", 0.1671, 0.166, 0.0548], ["Si", 0.3331, 0.5003, 0.0552], ["Si", 0.4991, 0.833, 0.0552], ["Si", 0.4997, 0.3334, 0.0552], ["Si", 0.6654, 0.6655, 0.055], ["Si", 0.8331, 0.9998, 0.0557], ["Si", 0.6666, 0.1664, 0.0556], ["Si", 0.8335, 0.5006, 0.0557], ["Si", 0.9999, 0.8334, 0.0553], ["Si", 0.9999, 0.3338, 0.056], ["C", 0.1667, 0.5, 0.0693], ["C", 0.3333, 0.8333, 0.0693], ["C", 0.1667, 1.0, 0.0693], ["C", 0.3333, 0.3333, 0.0693], ["C", 0.5, 0.6667, 0.0693], ["C", 0.5, 0.1667, 0.0693], ["C", 0.6667, 0.5, 0.0693], ["C", 0.8333, 0.8333, 0.0693], ["C", 0.6667, 1.0, 0.0693], ["C", 0.8333, 0.3333, 0.0693], ["C", 0.0, 0.6667, 0.0693], ["C", 0.0, 0.1667, 0.0693], ["Si", 0.1667, 0.5, 0.1111], ["Si", 0.3333, 0.8333, 0.1111], ["Si", 0.1667, 1.0, 0.1111], ["Si", 0.3333, 0.3333, 0.1111], ["Si", 0.5, 0.6667, 0.1111], ["Si", 0.5, 0.1667, 0.1111], ["Si", 0.6667, 0.5, 0.1111], ["Si", 0.8333, 0.8333, 0.1111], ["Si", 0.6667, 1.0, 0.1111], ["Si", 0.8333, 0.3333, 0.1111], ["Si", 0.0, 0.6667, 0.1111], ["Si", 0.0, 0.1667, 0.1111], ["C", 0.1667, 0.6667, 0.125], ["C", 0.3333, 0.0, 0.125], ["C", 0.1667, 0.1667, 0.125], ["C", 0.3333, 0.5, 0.125], ["C", 0.5, 0.8333, 0.125], ["C", 0.5, 0.3333, 0.125], ["C", 0.6667, 0.6667, 0.125], ["C", 0.8333, 0.0, 0.125], ["C", 0.6667, 0.1667, 0.125], ["C", 0.8333, 0.5, 0.125], ["C", 0.0, 0.8333, 0.125], ["C", 0.0, 0.3333, 0.125], ["Si", 0.1667, 0.6667, 0.1667], ["Si", 0.3333, 0.0, 0.1667], ["Si", 0.1667, 0.1667, 0.1667], ["Si", 0.3333, 0.5, 0.1667], ["Si", 0.5, 0.8333, 0.1667], ["Si", 0.5, 0.3333, 0.1667], ["Si", 0.6667, 0.6667, 0.1667], ["Si", 0.8333, 0.0, 0.1667], ["Si", 0.6667, 0.1667, 0.1667], ["Si", 0.8333, 0.5, 0.1667], ["Si", 0.0, 0.8333, 0.1667], ["Si", 0.0, 0.3333, 0.1667], ["C", 1.0, 0.5, 0.1805], ["C", 0.1667, 0.8333, 0.1805], ["C", 0.0, 0.0, 0.1805], ["C", 0.1667, 0.3333, 0.1805], ["C", 0.3333, 0.6667, 0.1805], ["C", 0.3333, 0.1667, 0.1805], ["C", 0.5, 0.5, 0.1805], ["C", 0.6667, 0.8333, 0.1805], ["C", 0.5, 1.0, 0.1805], ["C", 0.6667, 0.3333, 0.1805], ["C", 0.8333, 0.6667, 0.1805], ["C", 0.8333, 0.1667, 0.1805], ["Si", 1.0, 0.5, 0.2223], ["Si", 0.1667, 0.8333, 0.2223], ["Si", 0.0, 0.0, 0.2223], ["Si", 0.1667, 0.3333, 0.2223], ["Si", 0.3333, 0.6667, 0.2223], ["Si", 0.3333, 0.1667, 0.2223], ["Si", 0.5, 0.5, 0.2223], ["Si", 0.6667, 0.8333, 0.2223], ["Si", 0.5, 1.0, 0.2223], ["Si", 0.6667, 0.3333, 0.2223], ["Si", 0.8333, 0.6667, 0.2223], ["Si", 0.8333, 0.1667, 0.2223], ["C", 0.1667, 0.6667, 0.2362], ["C", 0.3333, 0.0, 0.2362], ["C", 0.1667, 0.1667, 0.2362], ["C", 0.3333, 0.5, 0.2362], ["C", 0.5, 0.8333, 0.2362], ["C", 0.5, 0.3333, 0.2362], ["C", 0.6667, 0.6667, 0.2362], ["C", 0.8333, 0.0, 0.2362], ["C", 0.6667, 0.1667, 0.2362], ["C", 0.8333, 0.5, 0.2362], ["C", 0.0, 0.8333, 0.2362], ["C", 0.0, 0.3333, 0.2362], ["H", 0.1667, 0.6667, 0.2598], ["H", 0.3333, 0.0, 0.2598], ["H", 0.1667, 0.1667, 0.2598], ["H", 0.3333, 0.5, 0.2598], ["H", 0.5, 0.8333, 0.2598], ["H", 0.5, 0.3333, 0.2598], ["H", 0.6667, 0.6667, 0.2598], ["H", 0.8333, 0.0, 0.2598], ["H", 0.6667, 0.1667, 0.2598], ["H", 0.8333, 0.5, 0.2598], ["H", 0.0, 0.8333, 0.2598], ["H", 0.0, 0.3333, 0.2598], ["O", 0.0986, 0.7419, 0.7421], ["O", 0.9764, 0.9897, 0.9623], ["O", 0.9296, 0.4545, 0.7435], ["O", 0.1613, 0.8213, 0.641], ["Ga", 0.8798, 0.2874, 0.7227], ["O", 0.1085, 0.6376, 0.8524], ["Ga", 0.9098, 0.3365, 0.6605], ["Ga", 0.0667, 0.7143, 0.675], ["O", 0.7274, 0.9058, 0.7424], ["O", 0.5266, 0.011, 0.9628], ["O", 0.3754, 0.0798, 0.7479], ["O", 0.8401, 0.1701, 0.6399], ["O", 0.9993, 0.9676, 0.8788], ["O", 0.1172, 0.6013, 0.7976], ["Ga", 0.5282, 0.2733, 0.941], ["O", 0.8193, 0.546, 0.8836], ["Ga", 0.15, 0.0454, 0.667], ["Ga", 0.5721, 0.9433, 0.7256], ["O", 0.4937, 0.7753, 0.6958], ["O", 0.6606, 0.6458, 0.6848], ["O", 0.5964, 0.2951, 0.8512], ["O", 0.7495, 0.8908, 0.8491], ["O", 0.7082, 0.7294, 0.8025], ["Ga", 0.9982, 0.1576, 0.9422], ["Ga", 0.0404, 0.178, 0.8161], ["O", 0.3316, 0.3033, 0.7487], ["O", 0.8779, 0.3656, 0.8293], ["Ga", 0.6863, 0.0915, 0.939], ["Ga", 0.8656, 0.8478, 0.8251], ["Ga", 0.8699, 0.866, 0.7308], ["O", 0.8197, 0.6947, 0.7495], ["O", 0.8809, 0.5839, 0.69], ["O", 0.0022, 0.5074, 0.6409], ["Ga", 0.5037, 0.6445, 0.6647], ["O", 0.0461, 0.3579, 0.6895], ["O", 0.6801, 0.343, 0.9655], ["Ga", 0.118, 0.5953, 0.7577], ["O", 0.9013, 0.3633, 0.887], ["O", 0.6657, 0.8211, 0.641], ["Ga", 0.1949, 0.9305, 0.7327], ["Ga", 0.5299, 0.661, 0.8229], ["O", 0.8487, 0.1782, 0.9646], ["O", 0.1854, 0.3065, 0.7932], ["O", 0.3453, 0.5278, 0.9079], ["O", 0.1641, 0.8094, 0.9643], ["O", 0.5976, 0.1136, 0.8025], ["O", 0.9129, 0.9215, 0.693], ["O", 0.1491, 0.3284, 0.9641], ["Ga", 0.3575, 0.4923, 0.8704], ["O", 0.1785, 0.2069, 0.6927], ["O", 0.6678, 0.8405, 0.9643], ["O", 0.298, 0.3011, 0.8612], ["O", 0.2691, 0.0517, 0.8598], ["Ga", 0.666, 0.9976, 0.8274], ["O", 0.0475, 0.0095, 0.8154], ["Ga", 0.43, 0.9917, 0.7802], ["O", 0.7454, 0.7641, 0.9089], ["Ga", 0.6793, 0.5716, 0.7782], ["Ga", 0.8405, 0.5543, 0.7301], ["O", 0.3293, 0.5703, 0.8363], ["O", 0.0669, 0.9989, 0.7446], ["O", 0.2381, 0.5361, 0.7441], ["Ga", 0.6934, 0.337, 0.8885], ["O", 0.3103, 0.1474, 0.6424], ["O", 0.4989, 0.8229, 0.8201], ["O", 0.973, 0.7555, 0.8295], ["Ga", 0.3145, 0.6293, 0.7113], ["O", 0.7709, 0.4928, 0.802], ["Si", 0.8886, 0.2709, 0.8573], ["O", 0.3328, 0.494, 0.6864], ["O", 0.4906, 0.0119, 0.6961], ["O", 0.4704, 0.4776, 0.9623], ["O", 0.1647, 0.9183, 0.692], ["O", 0.5111, 0.4982, 0.6406], ["O", 0.0208, 0.2408, 0.8524], ["O", 0.4791, 0.5081, 0.7898], ["O", 0.1675, 0.3298, 0.6414], ["O", 0.1378, 0.6585, 0.9159], ["O", 0.355, 0.1799, 0.9611], ["Ga", 0.8127, 0.8126, 0.6625], ["O", 0.831, 0.67, 0.9637], ["Ga", 0.9618, 0.5759, 0.8211], ["Si", 0.3462, 0.3412, 0.7853], ["O", 0.6692, 0.3381, 0.6422], ["Ga", 0.4055, 0.2293, 0.8439], ["Ga", 0.6714, 0.4924, 0.6674], ["O", 0.7724, 0.2729, 0.6892], ["Ga", 0.1637, 0.1352, 0.8822], ["O", 0.6451, 0.4268, 0.7475], ["Ga", 0.3085, 0.4051, 0.9378], ["Ga", 0.0087, 0.5745, 0.8874], ["Ga", 0.6675, 0.5838, 0.8917], ["Ga", 0.2744, 0.706, 0.8248], ["O", 0.1618, 0.22, 0.9174], ["O", 0.8243, 0.0604, 0.9164], ["O", 0.5013, 0.0107, 0.6415], ["Ga", 0.8029, 0.8075, 0.9477], ["O", 0.5615, 0.3953, 0.9077], ["O", 0.9807, 0.2085, 0.7429], ["Si", 0.1553, 0.6625, 0.9508], ["O", 0.7307, 0.1265, 0.8585], ["O", 0.3982, 0.2408, 0.8032], ["O", 0.0158, 0.5195, 0.9652], ["Ga", 0.3949, 0.8533, 0.6687], ["Ga", 0.5814, 0.1781, 0.673], ["Ga", 0.8102, 0.0757, 0.7634], ["O", 0.2266, 0.7078, 0.6881], ["O", 0.8287, 0.6667, 0.6402], ["Ga", 0.6871, 0.3033, 0.8151], ["O", 0.4396, 0.8633, 0.7554], ["O", 0.2995, 0.6593, 0.9636], ["Ga", 0.1554, 0.9244, 0.8306], ["O", 0.558, 0.5793, 0.8593], ["O", 0.8429, 0.0822, 0.8024], ["O", 0.7062, 0.1389, 0.7416], ["O", 0.6151, 0.1865, 0.9156], ["O", 0.5356, 0.3101, 0.6919], ["Ga", 0.1382, 0.1905, 0.7348], ["Si", 0.1849, 0.3497, 0.6766], ["Ga", 0.484, 0.2725, 0.7316], ["O", 0.9938, 0.9818, 0.6406], ["O", 0.2871, 0.891, 0.8101], ["O", 0.3712, 0.6903, 0.6415], ["Ga", 0.8214, 0.9388, 0.8869]]}, "definitions": "The barrier for holes is the channel's valence edge less the insulator's, and that for electrons is the insulator's conduction edge less the channel's. By our own rule, the glass's valence edge passes over one filled level for every 20 anions, which in oxides usually puts it 0.2 to 0.7 eV under the highest, and with nitrogen can put it further. Its conduction edge passes over up to as many empty levels that are spread over fewer than ten atoms.", "run_times": ["r²SCAN and HSE06 on the channel's crystal (8 atoms): 8 s on 16 vCPUs (Intel Xeon).", "melt, quench and vibrations of the glass with PET-MAD, 6 runs (125 atoms): 2,671 to 3,158 s each on 4 vCPUs (AMD EPYC).", "r²SCAN relaxation of the glass in the DFT code, 6 runs (125 atoms): 157 to 601 s each on 16 vCPUs (AMD EPYC, Intel Xeon).", "levels of the glass in the DFT code, once with HSE06 and twice with dielectric-dependent PBE0, 6 runs (125 atoms): 372 to 672 s each on 16 vCPUs (AMD EPYC).", "melt and quench of the insulator on the channel with PET-MAD, 10 runs (292 atoms): 791 to 5,777 s each on 16 vCPUs (AMD EPYC, Intel Xeon).", "r²SCAN relaxation of the stack in the DFT code, 10 runs (388 atoms): 163 to 509 s each on 16 vCPUs (AMD EPYC, Intel Xeon)."]}